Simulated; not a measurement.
{"what": "the Al 2p, Ru 3d and O 1s XPS lines at a defect", "defect": "Al in place of Ru", "place": "in the electrode's outer plane at interface 1", "stack": "amorphous SiO₂ between Ru(0001) electrodes with 1.1 more O per nm²", "series": ["XPS lines: The electrode's outermost Ru site at interface 1, in a stack of amorphous SiO₂ between Ru(0001) electrodes with 1.1 more O per nm², by what takes it"], "model": "The clean cell has 185 atoms and an area of 95 Å², with sides of 9.8 and 9.8 Å. It repeats the electrode and the oxide with no vacuum, so it's a shorted capacitor with two interfaces, whose outer planes of metal are 21.1 Å apart. The electrode is 5 atomic planes of hcp Ru(0001). It has r²SCAN's lattice. The oxide has 1 O atom beyond its formula for each interface. The learned potential PET-MAD melted the oxide and cooled it over 19 ps to its bulk's density, with springs that kept the electrode whole, the silica fully bonded and the layers from mixing. r²SCAN took the lowest of 2 such stacks, tried 14 local disturbances on it (none of the last round lowered it by over 0.06 eV), and relaxed its atoms and period. A later switch of two bonds lowered it by 0.7 eV, and is included. It is one model, and a real interface has many structures. A barrier comes from a straight line through the oxide's inner potentials, extended towards the metal, though in a glass they can bend. ", "method": "XPS binding energies by ΔSCF in VASP 6.6.1, with plane waves to 420 eV and PAW potentials, in the meta-GGA r²SCAN, the meta-GGA LAK and the GGA PBEsol, each self-consistent. A binding energy is the total energy with one core electron taken from one atom, less the ground state's, with the atoms held. The valence electrons relax about the hole. The hole is spherical and has no spin, and the other core electrons are frozen, so there are no multiplets, spin–orbit splittings, satellites or widths. The structures were relaxed beforehand in our DFT code's r²SCAN. The runs have the one k-point (¼, ¼, 0), 0.2 eV of Gaussian smearing and no spin. The electron goes to the Fermi level, so the cell stays neutral. The hole's periodic images are removed by this study's own model of a Gaussian charge between grounded plates, with the oxide's calculated optical permittivity. The metal's electrons screen the hole, partly on its own atom, whose gain is counted in the bands within about 1 eV of the Fermi level. Holes are made only in the metal and within about 5.5 Å of it, since in so small a cell a further one and its images can pull the oxide's conduction band down to the Fermi level. The defect has the lowest form that a search found near its site, from starts that were built by rule or proposed by learned potentials. It's named as it was built, and its bonds show what it became. Only a few of the added and near atoms have a hole. Most near ones were picked for a bond to an added atom or for the largest change of their potential in our DFT code, so they aren't typical. The Fermi level sets its charge. Its own images are removed by that model too, with the static permittivity and a charge that is fitted to the far atoms' levels. The PAW files are Al_GW, O, Ru_sv and Si_GW. Where mixing didn't settle, a run went on by direct minimisation, and any error from FEXCP is that first try's.", "known_errors": "Against measurements, this study's HSE06 values (r²SCAN's at metals) were off on average by 0.32 eV (28.4%) in 55 shifts of atoms at interfaces or defects (with the right sign in 50 of the 51 of 0.3 eV or more), 0.33 eV (12.1%) in 16 shifts between layers (with the right sign in 16 of the 16 of 0.3 eV or more) and 0.42 eV (42% of a typical shift of 1 eV) in 38 lines counted from another element's or from a metal's Fermi level. Our marks are 25% with nine right signs in ten for each of the first two groups, and 0.5 eV for the third. By those, the first misses. Without GeO₂'s values, whose miss led us to change Ge's PAW file, the first group was 0.29 eV (26.6%) off, and the first misses. 49 more measured values have no calculated one. A measured peak's assignment to a bonding is itself often inferred, and some were measured on another shell, as Ga's and Ge's 3d. Of the shifts in the first two groups, O's 12 were 0.50 eV (32.1%) off. As a test of the frozen core, HSE06's shifts between gas molecules were set against all-electron ΔSCF in PySCF: Al 2p was, on average over 2 shifts, 0.15 eV (12%) off; Ru 3d was, in one shift, 0.19 eV (3%) too large; O 1s was, on average over 15 shifts, 0.02 eV (1%) off. The oxide's binding energies include this model's interface dipole, and are probably too high: against 18 measurements, such stacks' barriers for electrons in our DFT code's HSE06 were 0.8 eV off on average (25%) with oxidised interfaces and 1.3 eV (42%) with stoichiometric ones, mostly too low. In r²SCAN, in two stacks on Ru, a 4 × 4 mesh of k-points lowered the metal's line by 0.12 to 0.13 eV, which can be most of a metal atom's shift, and six of the oxide's by up to 0.06 eV (6% of a shift of 1 eV). In four stacks, twice the area moved eight of the oxide's lines by −0.07 to +0.12 eV. It raised most those whose hole draws part of an electron into the oxide, as happens where the barrier is low. ", "conventions": "A shift is positive where the binding energy is higher, and counts from a layer's mean line in the clean stack: Ru 3d from that of the electrode and O 1s from that of the amorphous SiO₂. A mean line is that of the layer's regular inner atoms, with their mean initial state and the mean screening of up to three of them. In the oxide they are those 3 to 5.5 Å from the metal, which screens them more than it would a thick film, and so unevenly that this zero is uncertain by a few tenths of an eV. A shift's initial-state part is that of the core's Kohn–Sham level in the ground state, and its final-state part is the rest, which comes from how the hole is screened. Each binding energy is calculated as a difference from the same line in a gas, and put on an absolute scale by the measured Al 2p at 79.33 eV in Al(C₅H₇O₂)₃ (as given in Schaaf, Lawrence Berkeley Laboratory preprint LBL-4176, 1975, on an old scale that is probably about 0.2 eV low) and O 1s at 539.9 eV in H₂O (as given in Huang, J. Chem. Theory Comput., 20, 7990, 2024). A shift uses no measured value. Bader charges are our DFT code's, in r²SCAN, without the hole. Atoms keep their numbers in the clean stack. A depth counts from the plane that divides two layers, which an interface's own atoms can lie on either side of. Added atoms follow the last. A change is an atom's binding energy with the defect, less its own in the clean stack. Places in Å count from the defect's centre, with z across the layers.", "mean_lines_of_the_clean_stack": [{"line": "Ru 3d", "layer": "electrode", "inner_atoms": 15, "of_which_a_hole_counts_in_the_mean": 1, "shift_eV": "the zero", "Ru 3d binding energy from the Fermi level, less that of gaseous RuO₄ from the vacuum, eV": {"r²SCAN": -15.12, "LAK": -15.22, "PBEsol": -14.59}, "standard_deviation_of_their_initial_state_shifts_in_PBEsol_eV": 0.02}, {"line": "O 1s", "layer": "amorphous SiO₂", "inner_atoms": 19, "of_which_a_hole_counts_in_the_mean": 3, "shift_eV": "the zero", "standard_deviation_of_their_initial_state_shifts_in_PBEsol_eV": 0.19, "part of the line that is screening by the other layers, in the continuum model, eV": -0.68}], "the_same_atoms_in_the_clean_stack": [{"atom": "Ru57", "place": "2.1 Å into the electrode from the electrode's outer plane at interface 1", "bonds_angstrom": {"Ru70": 2.583, "Ru74": 2.583, "Ru71": 2.611, "Ru41": 2.637, "Ru40": 2.638, "Ru44": 2.639, "Ru54": 2.684, "Ru58": 2.687, "Ru46": 2.717, "Ru53": 2.721, "Ru56": 2.731, "Ru60": 2.731}, "bader_charge": 0.06, "Ru 3d shift, eV": {"r²SCAN": 0.13, "LAK": 0.13, "PBEsol": 0.15}, "parts_of_PBEsol's_shift_eV": {"initial_state": 0.2, "final_state": -0.05}, "Ru 3d binding energy from the Fermi level, less that of gaseous RuO₄ from the vacuum, eV": {"r²SCAN": -14.99, "LAK": -15.09, "PBEsol": -14.44}}, {"atom": "O165", "place": "1.7 Å into the amorphous SiO₂ from the electrode's outer plane at interface 1", "bonds_angstrom": {"Si127": 1.649, "Ru70": 2.103, "Ru74": 2.234}, "bond_angles_degrees": [75, 111, 113], "bader_charge": -1.38, "O 1s shift, eV": {"LAK": -2.0}, "parts_of_PBEsol's_shift_eV": {"initial_state": 0.39, "final_state": -1.97}, "O 1s binding energy from the Fermi level, eV": {"r²SCAN": 530.42, "LAK": 530.36, "PBEsol": 530.65}, "its_gain_of_electrons_with_the_hole_in_r²SCAN": -0.01}], "with_the_defect": [{"place": "in the electrode's outer plane at interface 1", "new_bonds_angstrom": {"Ru46–Al186": 2.76, "Ru57–Al186": 2.77, "Ru60–Al186": 2.73, "Ru62–Al186": 2.68, "Ru63–Al186": 2.7, "Ru71–Al186": 2.86, "Ru73–Al186": 2.78, "Ru75–Al186": 2.79, "O165–Al186": 1.88}, "atoms_with_a_hole": [{"atom": "Al186", "which": "added", "place": "in the electrode's outer plane at interface 1", "bonds_angstrom": {"O165": 1.884, "Ru62": 2.684, "Ru63": 2.701, "Ru60": 2.726, "Ru46": 2.765, "Ru57": 2.768, "Ru73": 2.78, "Ru75": 2.788, "Ru71": 2.86}, "bader_charge": 1.88, "Al 2p binding energy from the Fermi level, eV": {"r²SCAN": 73.08, "LAK": 72.98, "PBEsol": 73.29}}, {"atom": "Ru57", "which": "bonded to the added Al", "place": "2.0 Å into the electrode from the electrode's outer plane at interface 1", "bonds_angstrom": {"Ru44": 2.636, "Ru71": 2.642, "Ru70": 2.643, "Ru40": 2.669, "Ru41": 2.671, "Ru58": 2.684, "Ru46": 2.685, "Ru60": 2.695, "Ru54": 2.707, "Ru56": 2.713, "Ru53": 2.732, "Al186": 2.768}, "bader_charge": -0.16, "Ru 3d shift, eV": {"r²SCAN": -0.16, "LAK": -0.16, "PBEsol": -0.14}, "parts_of_PBEsol's_shift_eV": {"initial_state": -0.09, "final_state": -0.05}, "Ru 3d binding energy from the Fermi level, less that of gaseous RuO₄ from the vacuum, eV": {"r²SCAN": -15.29, "LAK": -15.38, "PBEsol": -14.73}, "change_eV": {"r²SCAN": -0.29, "LAK": -0.29, "PBEsol": -0.29}, "parts_of_PBEsol's_change_eV": {"initial_state": -0.29, "final_state": 0.0}}, {"atom": "O165", "which": "bonded to the added Al", "place": "1.6 Å into the amorphous SiO₂ from the electrode's outer plane at interface 1", "bonds_angstrom": {"Si127": 1.659, "Al186": 1.884, "Ru70": 2.2}, "bond_angles_degrees": [88, 112, 119], "bader_charge": -1.6, "parts_of_PBEsol's_shift_eV": {"initial_state": 0.29, "final_state": -1.57}, "O 1s binding energy from the Fermi level, eV": {"r²SCAN": 530.8, "LAK": 530.77, "PBEsol": 530.95}, "its_gain_of_electrons_with_the_hole_in_r²SCAN": -0.03, "change_eV": {"r²SCAN": 0.38, "LAK": 0.41, "PBEsol": 0.3}, "parts_of_PBEsol's_change_eV": {"initial_state": -0.1, "final_state": 0.4}}], "near_atoms_angstrom": {"Al186": [0.0, 0.0, 0.0], "O165": [1.21, 0.51, 1.35], "Ru62": [-1.86, 1.92, -0.21], "Ru63": [-2.6, -0.71, -0.2], "Ru60": [-0.31, 1.45, -2.28], "Ru46": [-1.06, -1.13, -2.29], "Ru57": [1.55, -0.49, -2.24], "Ru73": [0.85, 2.64, -0.21], "Ru75": [-0.72, -2.68, -0.21], "Ru70": [2.76, 0.68, -0.2], "Ru71": [1.94, -2.09, -0.17], "Si127": [1.62, -0.59, 2.52], "O181": [1.71, -2.03, 1.82], "O184": [0.4, -0.49, 3.59], "Ru49": [-2.93, 0.82, -2.27], "Ru56": [2.31, 2.11, -2.25], "Ru58": [0.81, -3.07, -2.27]}, "PBEsol's initial-state changes of the near atoms' lines, with no hole, eV": {"O165 1s": -0.1, "Ru62 3d": -0.18, "Ru63 3d": -0.1, "Ru60 3d": -0.29, "Ru46 3d": -0.19, "Ru57 3d": -0.29, "Ru73 3d": -0.16, "Ru75 3d": -0.09, "Ru70 3d": -0.14, "Ru71 3d": -0.22, "Si127 2p": 0.08, "O181 1s": -0.1, "O184 1s": 0.06, "Ru49 3d": -0.09, "Ru56 3d": -0.04, "Ru58 3d": -0.06}}], "agreement_of_the_functionals_on_the_changes": {"margin": 0.1, "all methods": {"on_each_atom's_sign": {"agree": 2, "disagree": 0}, "on_each_pair's_order": {"agree": 1, "disagree": 0}}, "LAK against r²SCAN": {"on_each_atom's_sign": {"agree": 2, "disagree": 0}, "on_each_pair's_order": {"agree": 1, "disagree": 0}, "mean_difference": 0.015, "mean_absolute_difference_as_percent_of_the_mean_size": 4.5, "mean_absolute_difference_in_changes_between_atoms_as_percent_of_their_mean_size": 4.5}, "PBEsol against r²SCAN": {"on_each_atom's_sign": {"agree": 2, "disagree": 0}, "on_each_pair's_order": {"agree": 1, "disagree": 0}, "mean_difference": -0.04, "mean_absolute_difference_as_percent_of_the_mean_size": 11.9, "mean_absolute_difference_in_changes_between_atoms_as_percent_of_their_mean_size": 11.9}}, "median minutes for one hole on 32 CPUs, with each functional starting from the last one's orbitals": {"PBEsol": 11.7, "r²SCAN": 5.6, "LAK": 10.1}, "run_times": ["single points of the ground state in VASP, in PBEsol, then r²SCAN, then LAK, 2 runs (185 atoms): 1,708 to 3,720 s each on 32 vCPUs (AMD EPYC, Intel Xeon).", "single points with a core hole in VASP, in PBEsol, then r²SCAN, then LAK, 9 runs (185 atoms): 1,067 to 2,143 s each on 32 vCPUs (AMD EPYC, Intel Xeon)."]}